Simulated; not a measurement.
{"formula": "VCuGe2", "space_group": "P4/nmm", "property": "magnetic ground state among collinear orders", "method": {"name": "r²SCAN", "program": "dft", "known_error": "On metals of V to Ni other than oxides and halides in our tests, it told rightly whether a magnet has a net moment or is an antiferromagnet in 82 of 96, made strong magnets' net moments 14% too large on average, and gave moments to 13 of 22 that have no magnetic order. Its competing phases and elements may have used any of our builds. Put on one zero, their energies agreed within 0.13 meV per atom in nine of ten, but about one magnetic run in fifty ended in another state."}, "structure": {"origin_choice": 2, "cell": {"a": 3.591, "c": 8.632}, "sites": [["V", "2c", 0.25, 0.25, 0.2766], ["Cu", "2a", 0.75, 0.25, 0], ["Ge", "2b", 0.75, 0.25, 0.5], ["Ge", "2c", 0.25, 0.25, 0.8066]], "relaxed_in": "r²SCAN", "starting_structure": "a calculated one from the Open Quantum Materials Database"}, "values": {"magnetic_order": "none", "kind_of_order_is_decided_in_this_method": true, "net_moment_μB_per_formula_unit": 0.0}, "ground_state": {"method": "r²SCAN", "program": "dft", "energy_above_hull_meV_per_atom": 66}, "notes_on_the_results": {"notes": ["No lower state came from starting with parallel or opposed spins. The first, coarse run had moments, which died in the relaxation."]}}